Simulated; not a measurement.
{"series": "surface segregation, as the dopant changes (its sublattice: anion sites; crystal: InAs; face: (001)-β2(2×4); cover: none)", "what_changes": "the dopant", "about": "These values are gathered from the members' own records, and the series may have further members that aren't given here. A pair of members is compared in the methods that have both. The methods disagree on it if two put it in opposite orders, each by more than any stated margin, and it's otherwise too close to tell if one is within that margin. Signs are counted likewise. A percentage is null where the mean size is within the margin. Agreement between methods doesn't show that they're right.", "quantities": [{"quantity": "the segregation energy from a deep layer to the lowest site in the outermost layer of the atoms that it replaces, with any cover left in place, in eV", "methods_and_checks": ["Plane-wave PAW DFT on slabs in the DFT code, with no zero-point terms. The structures were relaxed with r²SCAN+rVV10, and any other method is a single point on those. This sort of step missed our check against measurements. Against 6 measured segregation enthalpies on Si(001) and Ge(001), r²SCAN+rVV10 was off by 0.29 eV on average (53% of their mean size), and too low in 4. On the same structures the error was 0.30 eV (53%) in HSE06-D3(BJ), 0.26 eV (47%) in rev-vdW-DF2, 0.28 eV (51%) in RPBE. Of 9 differences over 0.3 eV between those cases, r²SCAN+rVV10 had the right sign in 8, and was off by 0.39 eV (72%) on average. The references are all one laboratory's, from growth that may not have reached equilibrium, and no compound was checked. RPBE has no dispersion term, so can put a state that dispersion binds, as it does a large adsorbed molecule, far too high. The methods' agreement is therefore also counted without it. "], "members": [{"member": "C", "note": "Its own record lists a doubt. The program warned of one of its states in HSE06-D3(BJ).", "r²SCAN+rVV10": -0.06, "HSE06-D3(BJ)": -0.31, "rev-vdW-DF2": 0.15, "RPBE": 0.06}, {"member": "P", "r²SCAN+rVV10": 0.19, "HSE06-D3(BJ)": 0.18, "rev-vdW-DF2": 0.21, "RPBE": 0.22}, {"member": "Sb", "r²SCAN+rVV10": -0.39, "HSE06-D3(BJ)": -0.32, "rev-vdW-DF2": -0.35, "RPBE": -0.4}], "agreement": {"margin": 0.03, "all methods but RPBE": {"on_each_member's_sign": {"agree": 2, "disagree": 1}, "on_each_pair's_order": {"agree": 2, "disagree": 0, "too_close_to_tell": 1}}, "all methods": {"on_each_member's_sign": {"agree": 2, "disagree": 1}, "on_each_pair's_order": {"agree": 2, "disagree": 0, "too_close_to_tell": 1}}, "HSE06-D3(BJ) against r²SCAN+rVV10": {"on_each_member's_sign": {"agree": 3, "disagree": 0}, "on_each_pair's_order": {"agree": 2, "disagree": 0, "too_close_to_tell": 1}, "mean_difference": -0.0633, "mean_absolute_difference_as_percent_of_the_mean_size": 51.6, "mean_absolute_difference_in_changes_between_members_as_percent_of_their_mean_size": 55.2}, "rev-vdW-DF2 against r²SCAN+rVV10": {"on_each_member's_sign": {"agree": 2, "disagree": 1}, "on_each_pair's_order": {"agree": 3, "disagree": 0}, "mean_difference": 0.09, "mean_absolute_difference_as_percent_of_the_mean_size": 42.2, "mean_absolute_difference_in_changes_between_members_as_percent_of_their_mean_size": 32.8}, "RPBE against r²SCAN+rVV10": {"on_each_member's_sign": {"agree": 2, "disagree": 1}, "on_each_pair's_order": {"agree": 3, "disagree": 0}, "mean_difference": 0.0467, "mean_absolute_difference_as_percent_of_the_mean_size": 25.0, "mean_absolute_difference_in_changes_between_members_as_percent_of_their_mean_size": 22.4}}}, {"quantity": "the segregation energy from a deep layer to the lowest site in the second outermost layer of the atoms that it replaces, with any cover left in place, in eV", "methods_and_checks": ["Plane-wave PAW DFT on slabs in the DFT code, with no zero-point terms. The structures were relaxed with r²SCAN+rVV10, and any other method is a single point on those. This sort of step missed our check against measurements. Against 6 measured segregation enthalpies on Si(001) and Ge(001), r²SCAN+rVV10 was off by 0.29 eV on average (53% of their mean size), and too low in 4. On the same structures the error was 0.30 eV (53%) in HSE06-D3(BJ), 0.26 eV (47%) in rev-vdW-DF2, 0.28 eV (51%) in RPBE. Of 9 differences over 0.3 eV between those cases, r²SCAN+rVV10 had the right sign in 8, and was off by 0.39 eV (72%) on average. The references are all one laboratory's, from growth that may not have reached equilibrium, and no compound was checked. RPBE has no dispersion term, so can put a state that dispersion binds, as it does a large adsorbed molecule, far too high. The methods' agreement is therefore also counted without it. "], "members": [{"member": "C", "note": "Its own record lists a doubt. The program warned of one of its states in HSE06-D3(BJ).", "r²SCAN+rVV10": -0.28, "HSE06-D3(BJ)": -0.47, "rev-vdW-DF2": -0.09, "RPBE": -0.22}, {"member": "P", "r²SCAN+rVV10": -0.07, "HSE06-D3(BJ)": -0.08, "rev-vdW-DF2": -0.07, "RPBE": -0.06}, {"member": "Sb", "r²SCAN+rVV10": -0.44, "HSE06-D3(BJ)": -0.41, "rev-vdW-DF2": -0.38, "RPBE": -0.38}], "agreement": {"margin": 0.03, "all methods but RPBE": {"on_each_member's_sign": {"agree": 3, "disagree": 0}, "on_each_pair's_order": {"agree": 1, "disagree": 1, "too_close_to_tell": 1}}, "all methods": {"on_each_member's_sign": {"agree": 3, "disagree": 0}, "on_each_pair's_order": {"agree": 1, "disagree": 1, "too_close_to_tell": 1}}, "HSE06-D3(BJ) against r²SCAN+rVV10": {"on_each_member's_sign": {"agree": 3, "disagree": 0}, "on_each_pair's_order": {"agree": 2, "disagree": 1}, "mean_difference": -0.0567, "mean_absolute_difference_as_percent_of_the_mean_size": 29.1, "mean_absolute_difference_in_changes_between_members_as_percent_of_their_mean_size": 59.5}, "rev-vdW-DF2 against r²SCAN+rVV10": {"on_each_member's_sign": {"agree": 3, "disagree": 0}, "on_each_pair's_order": {"agree": 2, "disagree": 0, "too_close_to_tell": 1}, "mean_difference": 0.0833, "mean_absolute_difference_as_percent_of_the_mean_size": 31.6, "mean_absolute_difference_in_changes_between_members_as_percent_of_their_mean_size": 51.4}, "RPBE against r²SCAN+rVV10": {"on_each_member's_sign": {"agree": 3, "disagree": 0}, "on_each_pair's_order": {"agree": 3, "disagree": 0}, "mean_difference": 0.0433, "mean_absolute_difference_as_percent_of_the_mean_size": 16.5, "mean_absolute_difference_in_changes_between_members_as_percent_of_their_mean_size": 13.5}}}]}